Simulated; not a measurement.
{"material": "amorphous Ta₀.₆Zn₀.₄O₁.₉ on InAs", "family": "amorphous insulators on silicon, germanium and other cubic channels", "design": {"channel": "InAs", "host": "Ta", "guest": "Zn", "share": 0.4, "nitrogen": 0}, "what": "one cell of amorphous Ta₀.₆Zn₀.₄O₁.₉", "formula": "Ta22Zn15O70", "method": "Quenched from the melt with the learned potential PET-MAD, which also gave the vibrations, and relaxed with its cell in r²SCAN (our DFT code). The gap with vibrations is from one snapshot, so its difference from the gap at rest is noisy. A gap is at Γ. It passes over one filled level for every 20 anions, and up to as many empty ones that are spread over fewer than ten atoms. The optical permittivity is from r²SCAN in VASP.", "check_against_measurements": {"summary": "This method failed its check, against internal photoemission from one group on 12 channels and photoemission from seven groups on silicon. Between channels, a change in the insulator's conduction edge over the channel's valence edge was 0.68 eV off (root mean square), where 0.5 was allowed and predicting no change gives 0.70. A change of insulator was 0.69 eV off for electrons, against 0.64, and 0.87 for holes, against 0.92. Without silica, both were about twice as far off as predicting no change. Against internal photoemission, the conduction edges of insulators other than silica lay 0.5 eV too low on silicon, on average, and 0.5 eV too high on germanium. Barriers for holes were 0.7 eV too high on average, and Al₂O₃'s and HfO₂'s on silicon 0.9 to 2.3 eV too high. Nine of the alloy channels weren't compared, SiGe among them. The channel's gap, which the barrier for electrons subtracts, is unchecked, as are the density, the permittivity and the bonds.", "properties": {}}, "caveats": ["By our own rule, a cell is partly crystallised if its cations' strongest Bragg peak is over half a perfect crystal's. Glassy ones have 0.15 to 0.4 of it, and some lie between.", "The hybrid's gaps of these glasses can miss those of real films by about 2 eV either way. Silica's is 9.9 eV against a measured 8.9 (Afanas'ev and Stesmans, 2000)."], "quench_ps": 15.3, "partly_crystallised": false, "density_g_cm3": 6.677, "optical_permittivity_zz": 3.841, "gap_ev": {"r2scan": 4.017, "hse06": 5.159, "dielectric_dependent_pbe0": 6.024, "dielectric_dependent_pbe0_with_vibrations": 5.862}, "cations": {"Ta": {"anions_around": 5.727, "median_bond_angstrom": 1.964}, "Zn": {"anions_around": 4.133, "median_bond_angstrom": 1.994}}, "largest_force_left_ev_angstrom": 0.037, "structure_from_learned_potential": {"lattice_angstrom": [[11.516, 0.0, 0.0], [0.0, 11.516, 0.0], [0.0, 0.0, 11.516]], "sites_fractional": [["O", 0.4528, 0.8062, 0.4957], ["O", 0.868, 0.5724, 0.6147], ["O", 0.9782, 0.2645, 0.5569], ["O", 0.4312, 0.2525, 0.1751], ["O", 0.4179, 0.0307, 0.555], ["O", 0.7066, 0.678, 0.0826], ["Zn", 0.7614, 0.5142, 0.3151], ["Zn", 0.5651, 0.7061, 0.008], ["Ta", 0.4951, 0.9483, 0.2007], ["O", 0.4347, 0.6276, 0.947], ["Ta", 0.3033, 0.5819, 0.04], ["O", 0.0528, 0.8002, 0.2678], ["O", 0.0975, 0.5363, 0.2517], ["Zn", 0.0674, 0.4047, 0.9323], ["Zn", 0.2145, 0.7847, 0.2338], ["O", 0.2589, 0.1055, 0.6975], ["Ta", 0.8516, 0.6925, 0.5159], ["O", 0.0553, 0.3101, 0.0764], ["O", 0.106, 0.8513, 0.7072], ["O", 0.2292, 0.7245, 0.0645], ["Ta", 0.7539, 0.3178, 0.9107], ["Ta", 0.9608, 0.9209, 0.6619], ["Ta", 0.4947, 0.8782, 0.6365], ["O", 0.8865, 0.2219, 0.888], ["O", 0.1562, 0.5104, 0.4946], ["O", 0.7505, 0.0464, 0.9455], ["Ta", 0.832, 0.2573, 0.492], ["O", 0.0, 0.0305, 0.2782], ["O", 0.5762, 0.8475, 0.2978], ["O", 0.8085, 0.1326, 0.3906], ["Ta", 0.6025, 0.3489, 0.7001], ["O", 0.6819, 0.8305, 0.9174], ["O", 0.8692, 0.151, 0.156], ["O", 0.203, 0.136, 0.1994], ["Zn", 0.0894, 0.2202, 0.4501], ["O", 0.3384, 0.5309, 0.186], ["Ta", 0.8233, 0.0315, 0.2563], ["O", 0.8434, 0.0251, 0.7322], ["O", 0.2969, 0.5704, 0.7063], ["Ta", 0.1907, 0.4687, 0.6495], ["O", 0.901, 0.4423, 0.9341], ["O", 0.9909, 0.7921, 0.5128], ["O", 0.4811, 0.2388, 0.6625], ["Zn", 0.692, 0.0754, 0.6784], ["Ta", 0.3529, 0.1823, 0.58], ["Ta", 0.2145, 0.9647, 0.7678], ["Ta", 0.5897, 0.2091, 0.1746], ["O", 0.2703, 0.6843, 0.3499], ["O", 0.8362, 0.8065, 0.6615], ["O", 0.6366, 0.2364, 0.8314], ["Zn", 0.3205, 0.8629, 0.0241], ["O", 0.6818, 0.4596, 0.9814], ["Ta", 0.8072, 0.5494, 0.0286], ["Zn", 0.3522, 0.9383, 0.4262], ["O", 0.6348, 0.9523, 0.5785], ["O", 0.6828, 0.2586, 0.0575], ["O", 0.5533, 0.7446, 0.721], ["O", 0.2604, 0.3257, 0.6256], ["O", 0.8523, 0.4796, 0.1727], ["O", 0.8093, 0.906, 0.1324], ["O", 0.1913, 0.9235, 0.4117], ["O", 0.0178, 0.2611, 0.3027], ["Zn", 0.5467, 0.6975, 0.3976], ["Ta", 0.0426, 0.1698, 0.1583], ["O", 0.808, 0.3924, 0.4179], ["O", 0.0659, 0.4556, 0.7573], ["O", 0.2502, 0.9623, 0.9214], ["O", 0.8747, 0.6323, 0.3647], ["Zn", 0.0008, 0.4053, 0.2196], ["O", 0.3475, 0.8791, 0.194], ["Ta", 0.9237, 0.0599, 0.8919], ["Zn", 0.9788, 0.6559, 0.2362], ["O", 0.5027, 0.8649, 0.0358], ["O", 0.9294, 0.6828, 0.0742], ["O", 0.9211, 0.8856, 0.9084], ["O", 0.4231, 0.056, 0.303], ["O", 0.2458, 0.3539, 0.3025], ["O", 0.5222, 0.4647, 0.7662], ["O", 0.5988, 0.421, 0.5459], ["Zn", 0.4463, 0.6116, 0.7682], ["O", 0.6923, 0.7244, 0.4911], ["O", 0.7564, 0.4031, 0.7629], ["Ta", 0.0356, 0.9076, 0.3917], ["O", 0.9928, 0.0107, 0.5326], ["Zn", 0.8981, 0.5117, 0.7642], ["O", 0.6168, 0.3165, 0.2937], ["O", 0.6513, 0.0634, 0.2395], ["O", 0.0276, 0.0729, 0.0175], ["O", 0.717, 0.2265, 0.6067], ["O", 0.0475, 0.0392, 0.7809], ["Ta", 0.2386, 0.5301, 0.3444], ["Ta", 0.8312, 0.8004, 0.0122], ["Zn", 0.7209, 0.741, 0.7663], ["Ta", 0.3159, 0.2124, 0.293], ["O", 0.596, 0.5493, 0.3342], ["Ta", 0.5252, 0.412, 0.4059], ["O", 0.5551, 0.9964, 0.7862], ["O", 0.8175, 0.6531, 0.8799], ["O", 0.8417, 0.9031, 0.3681], ["O", 0.347, 0.8794, 0.7159], ["O", 0.2086, 0.4818, 0.9647], ["O", 0.5276, 0.0699, 0.065], ["Ta", 0.6055, 0.9818, 0.9372], ["O", 0.3893, 0.4951, 0.4255], ["Zn", 0.6893, 0.889, 0.4355], ["O", 0.4317, 0.2644, 0.4294], ["O", 0.2406, 0.1594, 0.4446]]}, "structure_after_r2scan": {"lattice_angstrom": [[11.352, -0.381, 0.135], [-0.381, 11.978, 0.246], [0.135, 0.246, 11.141]], "sites_fractional": [["O", 0.4148, 0.8262, 0.525], ["O", 0.8372, 0.5997, 0.6069], ["O", 0.9525, 0.242, 0.5578], ["O", 0.4602, 0.2705, 0.2126], ["O", 0.4161, 0.0432, 0.5825], ["O", 0.7123, 0.6842, 0.0732], ["Zn", 0.7752, 0.5027, 0.297], ["Zn", 0.566, 0.7186, 0.0073], ["Ta", 0.4708, 0.9415, 0.1965], ["O", 0.4428, 0.6326, 0.9364], ["Ta", 0.2989, 0.5772, 0.0162], ["O", 0.0845, 0.796, 0.2478], ["O", 0.1102, 0.5334, 0.2615], ["Zn", 0.0599, 0.4083, 0.935], ["Zn", 0.2444, 0.778, 0.3209], ["O", 0.2735, 0.1105, 0.7449], ["Ta", 0.8241, 0.7072, 0.4898], ["O", 0.0472, 0.3199, 0.0922], ["O", 0.0929, 0.8706, 0.7178], ["O", 0.2048, 0.6911, 0.0383], ["Ta", 0.7579, 0.3343, 0.9164], ["Ta", 0.9495, 0.9389, 0.676], ["Ta", 0.4786, 0.8909, 0.6593], ["O", 0.8955, 0.246, 0.8883], ["O", 0.1758, 0.5021, 0.4874], ["O", 0.7562, 0.0623, 0.9496], ["Ta", 0.824, 0.2469, 0.4634], ["O", 0.001, 0.0104, 0.2682], ["O", 0.5355, 0.8488, 0.3116], ["O", 0.8143, 0.1002, 0.4073], ["Ta", 0.6192, 0.362, 0.6857], ["O", 0.6851, 0.8484, 0.9083], ["O", 0.8673, 0.1457, 0.172], ["O", 0.207, 0.1466, 0.1968], ["Zn", 0.069, 0.1648, 0.4786], ["O", 0.3397, 0.5277, 0.1684], ["Ta", 0.8219, 0.014, 0.261], ["O", 0.8402, 0.0491, 0.7209], ["O", 0.3162, 0.5629, 0.6945], ["Ta", 0.2046, 0.4608, 0.645], ["O", 0.907, 0.4671, 0.9164], ["O", 0.9921, 0.769, 0.484], ["O", 0.4794, 0.2591, 0.6769], ["Zn", 0.6872, 0.0799, 0.6564], ["Ta", 0.3518, 0.1882, 0.6075], ["Ta", 0.2016, 0.9687, 0.8009], ["Ta", 0.601, 0.1915, 0.1919], ["O", 0.3337, 0.6602, 0.3619], ["O", 0.8308, 0.8265, 0.6397], ["O", 0.6332, 0.2635, 0.8408], ["Zn", 0.174, 0.8371, 0.0884], ["O", 0.6918, 0.4674, 0.9797], ["Ta", 0.8181, 0.5708, 0.011], ["Zn", 0.3518, 0.9745, 0.4459], ["O", 0.6232, 0.9529, 0.5752], ["O", 0.697, 0.2636, 0.0746], ["O", 0.5483, 0.7591, 0.7252], ["O", 0.2513, 0.3147, 0.632], ["O", 0.8855, 0.51, 0.1536], ["O", 0.8154, 0.9076, 0.1273], ["O", 0.2002, 0.9072, 0.4161], ["O", 0.0221, 0.2361, 0.3216], ["Zn", 0.4862, 0.7086, 0.4239], ["Ta", 0.0425, 0.1774, 0.1655], ["O", 0.8595, 0.3832, 0.3725], ["O", 0.0654, 0.4611, 0.7373], ["O", 0.1912, 0.9445, 0.9613], ["O", 0.8597, 0.6377, 0.3473], ["Zn", 0.9983, 0.3998, 0.2549], ["O", 0.3215, 0.8726, 0.1883], ["Ta", 0.9229, 0.0914, 0.8853], ["Zn", 0.9944, 0.6484, 0.222], ["O", 0.5228, 0.8693, 0.0512], ["O", 0.9423, 0.7117, 0.0581], ["O", 0.9169, 0.9114, 0.8823], ["O", 0.4154, 0.0617, 0.2964], ["O", 0.2524, 0.3475, 0.309], ["O", 0.5532, 0.4844, 0.737], ["O", 0.6284, 0.4163, 0.5158], ["Zn", 0.4631, 0.6104, 0.7592], ["O", 0.6542, 0.7162, 0.474], ["O", 0.7756, 0.4012, 0.7468], ["Ta", 0.0399, 0.8928, 0.3849], ["O", 0.0074, 0.9978, 0.5223], ["Zn", 0.9098, 0.5113, 0.7251], ["O", 0.6549, 0.2518, 0.3347], ["O", 0.6522, 0.0395, 0.2416], ["O", 0.0217, 0.0925, 0.0155], ["O", 0.7075, 0.2308, 0.5909], ["O", 0.0497, 0.0637, 0.7726], ["Ta", 0.2627, 0.5106, 0.3301], ["Ta", 0.8358, 0.8141, 0.9998], ["Zn", 0.7167, 0.7531, 0.7575], ["Ta", 0.3153, 0.2077, 0.3081], ["O", 0.6164, 0.4738, 0.2632], ["Ta", 0.5406, 0.3837, 0.3818], ["O", 0.5575, 0.0096, 0.7894], ["O", 0.822, 0.6802, 0.869], ["O", 0.8302, 0.8793, 0.3766], ["O", 0.3386, 0.8916, 0.7622], ["O", 0.2186, 0.4651, 0.9393], ["O", 0.5244, 0.0737, 0.0683], ["Ta", 0.6092, 0.9886, 0.9432], ["O", 0.4147, 0.473, 0.4093], ["Zn", 0.66, 0.8826, 0.4319], ["O", 0.4289, 0.2501, 0.4435], ["O", 0.2356, 0.1449, 0.4603]]}, "run_times": ["r²SCAN and HSE06 on the channel's crystal in our DFT code (8 atoms): 52 s on 16 vCPUs (AMD EPYC).", "melt, quench and vibrations of the glass with PET-MAD, 6 runs (107 atoms): 2,468 to 2,674 s each on 4 vCPUs (AMD EPYC).", "r²SCAN relaxation of the glass in our DFT code, 6 runs (107 atoms): 416 to 2,277 s each on 16 vCPUs (AMD EPYC, Intel Xeon).", "levels of the glass in our DFT code, once with HSE06 and twice with dielectric-dependent PBE0, 6 runs (107 atoms): 409 to 850 s each on 16 vCPUs (Intel Xeon).", "melt and quench of the insulator on the channel with PET-MAD, 10 runs (265 atoms): 716 to 1,541 s each on 16 vCPUs (AMD EPYC, Intel Xeon).", "r²SCAN relaxation of the stack in our DFT code, 10 runs (265 atoms): 433 to 1,535 s each on 16 vCPUs (AMD EPYC, Intel Xeon)."]}